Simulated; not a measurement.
{"conductor": "Mo (bcc)", "grain_boundary": "asymmetric 52.2° boundary (3 -4 0)/(2 -11 10) (Σ75)", "guest": "F", "series": ["One F atom in each repeat of the asymmetric 52.2° boundary (3 -4 0)/(2 -11 10) (Σ75) of Mo (bcc)"], "method_of_the_energies": "Plane-wave PAW DFT in our DFT code, at 0 K, without vibrations or spin–orbit coupling. The periodic cell has 296 atoms, and two boundaries about 16 Å apart, which an inversion makes alike. r²SCAN relaxed its atoms (to 0.015 eV/Å, on a coarser mesh, and without the program's test for saddles) and its third vector. The energies are single points on a mesh of 14 k-points in the whole zone, in a single layer along the normal, with a Gaussian smearing of 0.15 eV extrapolated to none, and with the search for lower electronic states on. Those in PBEsol and RPBE are on r²SCAN's structures, scaled evenly to each method's own bulk volume. The plane waves fade out smoothly around 570 eV in r²SCAN, 510 eV in PBEsol and 510 eV in RPBE. The segregation energy is the cost of moving the guest to the boundary from the perfect crystal, so a negative one favours the boundary. In the perfect crystal the guest has the lowest of 3 forms that r²SCAN relaxed, in holes that a learned potential proposed or in an atom's place. That cell is fixed, and has 144 sites and 64 k-points. Any of the host's atoms that are gained or lost count at the bulk's energy. The clean boundary has the same cutoffs and k-points.", "method_of_the_resistance": "Landauer transmission at zero bias between two semi-infinite perfect crystals, from plane-wave PAW DFT in our DFT code, in r²SCAN, PBEsol and LAK (the meta-GGA of Lebeda, Aschebrock and Kümmel), all on one structure. The junction's potential comes from a slab of 437 atoms, with about 15 Å or more of each crystal, k-points that span 38 Å or more, a Gaussian smearing of 0.1 eV and no search for lower electronic states. Each crystal's potential comes from a bulk run of its own. The plane waves fade out smoothly around 570 eV in r²SCAN, 510 eV in PBEsol and 570 eV in LAK. The conductance per area, G, is averaged over the electrons' energies at 300 K, with the atoms at rest, and is summed over 32 inequivalent k-points in r²SCAN, on a fixed mesh of 10×6. With G₁ and G₂ the perfect crystals' ballistic conductances, the specific resistance is 1/G − (1/G₁ + 1/G₂)/2, a formula that takes the arriving electrons' directions to be randomised. 1 fΩ m² is 10⁻¹⁵ Ω m². The junction is one boundary of the periodic cell, cut midway to the next on each side, and not relaxed again. The program's second, refined self-consistent run was left out.", "structure_found_by": "The clean boundary is the lowest that r²SCAN relaxed after a search on learned potentials. The learned potential PET-MAD relaxed one F atom in each of 250 of the boundary's holes, which gave 129 unlike sites that lie within 4 Å of its plane and beside a disturbed atom. This series takes that potential's three lowest, and others spread evenly over its ranks. This one was number 3 from the lowest, and r²SCAN relaxed it, with no annealing. The guests repeat with the cell.", "tests": "For three lone O and C atoms at such boundaries in Ru and Cu, finer meshes at the boundary changed the segregation energy by at most 0.025 eV (2.5%). A finer sum over k-points, with 15 Å of each crystal in place of 11, changed the added resistance by at most 3% of itself. Thicker grains weren't tested with a guest. Without one, grains about 1.7 times as thick changed the resistance by 7% in MoSi2, by 4% in Cu and by under 2% in seven other conductors. On 15 ordered grain boundaries in 11 conductors, 25 Å of each crystal in the slab changed the resistance by at most 0.5%. As a second code, SIESTA with TBtrans repeated 21 of our smaller general boundaries and faults in PBEsol, on the same structures and by the same formula. Of those, 9 had guests, and all were drawn at random. Our DFT code's whole resistance differed from SIESTA's by a median 0.9%, and by at most 19%.", "lab_check": "We found no usable measurement of what a known amount of an impurity adds to a boundary's resistance. On elemental metals' clean boundaries this method missed its lab check, as in earlier studies, since real polycrystals resisted up to several times as much. These energies haven't been compared with measurements.", "geometry": {"chosen": "At random, from the boundaries with unlike planes on the two sides that fit a small periodic cell, are turned by over 15° and lie over 10° from a symmetric one, leaving out those near Σ3 to Σ11. It stands for a general boundary, but isn't a draw from a real film's.", "lower grain": {"plane": "(3 -4 0)", "along_x": "[0 0 -1]"}, "upper grain": {"plane": "(2 -11 10)", "along_x": "[-1 -2 -2]"}, "disorientation_deg": 52.2, "that_smallest_equivalent_rotation's_axis_from_the_boundary's_normal_deg": 90, "sigma": 75, "largest_strain_of_either_grain_in_the_plane_percent": 0.0, "r²SCAN_lattice_constants_A": [3.151, 3.151, 3.151]}, "guests_per_nm2": 0.67, "segregation_energy_eV": {"r²SCAN": -2.94, "PBEsol": -2.75, "RPBE": -2.57}, "resistance": {"r²SCAN": {"specific_resistance_fOhm_m2": 0.972, "conductance_per_fOhm_m2": 0.549, "perfect_crystal's_ballistic_conductance_per_fOhm_m2": {"lower grain": 1.19, "upper grain": 1.17}, "percent_of_channels_reflected": {"lower grain": 53.7, "upper grain": 53.0}, "percent_that_must_reflect_for_want_of_a_channel_at_the_same_wavevector_of_this_cell": {"lower grain": 6.0, "upper grain": 4.0}, "change_in_the_resistance_on_every_other_k_point_percent": -0.4}, "PBEsol": {"specific_resistance_fOhm_m2": 0.931, "conductance_per_fOhm_m2": 0.5704, "perfect_crystal's_ballistic_conductance_per_fOhm_m2": {"lower grain": 1.22, "upper grain": 1.21}, "percent_of_channels_reflected": {"lower grain": 53.4, "upper grain": 52.7}, "percent_that_must_reflect_for_want_of_a_channel_at_the_same_wavevector_of_this_cell": {"lower grain": 5.0, "upper grain": 4.0}, "change_in_the_resistance_on_every_other_k_point_percent": -0.1}, "LAK": {"specific_resistance_fOhm_m2": 1.03, "conductance_per_fOhm_m2": 0.5243, "perfect_crystal's_ballistic_conductance_per_fOhm_m2": {"lower grain": 1.15, "upper grain": 1.13}, "percent_of_channels_reflected": {"lower grain": 54.2, "upper grain": 53.5}, "percent_that_must_reflect_for_want_of_a_channel_at_the_same_wavevector_of_this_cell": {"lower grain": 6.0, "upper grain": 4.0}, "change_in_the_resistance_on_every_other_k_point_percent": -0.4}}, "its_range_across_methods_as_percent_of_their_mean": 9.9, "resistivity_that_one_such_boundary_across_a_line_every_10_nm_would_add_uOhm_cm": {"r²SCAN": 9.72, "PBEsol": 9.31, "LAK": 10.3}, "the_clean_boundary": {"r²SCAN_energy_J_m2": 2.03, "specific_resistance_fOhm_m2": {"r²SCAN": 0.945, "PBEsol": 0.906, "LAK": 0.999}}, "added_resistance": {"fOhm_m2": {"r²SCAN": 0.028, "PBEsol": 0.025, "LAK": 0.028}, "as_percent_of_the_clean": {"r²SCAN": 2.9, "PBEsol": 2.7, "LAK": 2.8}, "agreement": "Every method has the resistance rise.", "fOhm_m2_on_every_other_k_point": {"r²SCAN": 0.027, "PBEsol": 0.024, "LAK": 0.027}}, "the_boundary": {"about": "In r²SCAN, against the perfect crystal with as many atoms. An atom is disturbed if its dozen or so nearest neighbours lie, as a root mean square, over 0.27 Å from their places on either side. Those counts, the distances and the holes are of the host's atoms alone. A guest's neighbours reach to 1.25 times its shortest bond to another element, allowing for the atoms' sizes.", "guests": [{"height_over_the_boundary's_plane_A": -0.1, "neighbours_A": [["Mo", 2.14], ["Mo", 2.17], ["Mo", 2.2], ["Mo", 2.24], ["Mo", 2.44]], "Voronoi_volume_A3": 13.7, "Bader_charge_e": -0.81}], "the_guest_in_the_bulk": {"sort": "in an atom's place", "neighbours_A": [["Mo", 2.16], ["Mo", 2.32], ["Mo", 2.32], ["Mo", 2.33], ["Mo", 2.34]], "Voronoi_volume_A3": 14.8, "Bader_charge_e": -0.79}, "farthest_that_a_host_atom_moved_A": 0.52, "with_the_guests": {"repeat's_area_A2": 148.9, "excess_volume_A3_per_A2": 0.29, "disturbed_atoms_per_nm2": 31.6, "thickness_of_their_layer_A": 5.3, "change_in_pairs_within_3.8_A_per_nm2": {"Mo–Mo": -11.4}, "shortest_distances_A": {"Mo–Mo": {"here": 2.39, "in_the_bulk": 2.73}}, "roomiest_hole's_distance_to_its_atoms_A": {"here": 2.28, "in_the_bulk": 1.76}}, "clean": {"repeat's_area_A2": 148.9, "excess_volume_A3_per_A2": 0.23, "disturbed_atoms_per_nm2": 31.6, "thickness_of_their_layer_A": 5.2, "change_in_pairs_within_3.8_A_per_nm2": {"Mo–Mo": -7.4}, "shortest_distances_A": {"Mo–Mo": {"here": 2.39, "in_the_bulk": 2.73}}, "roomiest_hole's_distance_to_its_atoms_A": {"here": 2.23, "in_the_bulk": 1.76}}}, "structure": {"repeat_in_the_plane_A": [[9.4523, 0.0, 0.0], [-3.1508, 15.7539, 0.0]], "lower_crystal": {"fills_the_heights_below_A": -0.158, "vectors_A": [[-3.1508, 0.0, 0.0], [0.0, -15.7539, 0.0], [1.5754, -2.2055, 0.3151]], "atoms_A": [["Mo", 4.726, 7.877, 0.0]]}, "atoms_between_A": [["Mo", 4.726, 7.881, -0.002], ["Mo", -1.575, 7.877, 0.0], ["Mo", 1.576, 7.873, 0.002], ["Mo", 6.323, 5.681, 0.306], ["Mo", 3.173, 5.682, 0.309], ["Mo", 0.024, 5.677, 0.314], ["Mo", 4.758, 3.48, 0.613], ["Mo", 1.605, 3.476, 0.62], ["Mo", 7.912, 3.473, 0.624], ["Mo", 0.013, 1.258, 0.93], ["Mo", 6.319, 1.256, 0.935], ["Mo", 3.164, 1.258, 0.936], ["Mo", -1.595, 14.804, 1.263], ["Mo", 1.558, 14.805, 1.263], ["Mo", 4.712, 14.803, 1.269], ["Mo", -0.04, 12.609, 1.577], ["Mo", 6.265, 12.609, 1.586], ["Mo", 3.115, 12.6, 1.59], ["Mo", -1.615, 10.398, 1.894], ["Mo", 1.543, 10.383, 1.902], ["Mo", 4.691, 10.399, 1.905], ["Mo", 6.287, 8.18, 2.213], ["Mo", 0.001, 8.177, 2.214], ["Mo", 3.15, 8.179, 2.226], ["Mo", 7.91, 5.988, 2.534], ["Mo", 4.755, 5.997, 2.537], ["Mo", 1.606, 5.984, 2.541], ["Mo", 6.352, 3.811, 2.813], ["Mo", 3.202, 3.807, 2.815], ["Mo", 0.049, 3.802, 2.816], ["Mo", 4.766, 1.587, 3.096], ["Mo", 1.609, 1.572, 3.105], ["Mo", 7.906, 1.562, 3.118], ["Mo", 3.111, 15.108, 3.48], ["Mo", -0.025, 15.099, 3.483], ["Mo", 6.268, 15.111, 3.49], ["Mo", 1.503, 12.915, 3.777], ["Mo", 4.659, 12.945, 3.797], ["Mo", -1.644, 12.943, 3.803], ["Mo", -0.075, 10.748, 4.063], ["Mo", 6.221, 10.741, 4.079], ["Mo", 3.075, 10.708, 4.095], ["Mo", -1.614, 8.482, 4.363], ["Mo", 1.6, 8.458, 4.421], ["Mo", 4.699, 8.491, 4.444], ["Mo", 6.375, 6.268, 4.792], ["Mo", 3.221, 6.284, 4.799], ["Mo", 0.07, 6.253, 4.819], ["Mo", 4.844, 4.136, 5.021], ["Mo", 1.69, 4.114, 5.042], ["Mo", 7.997, 4.114, 5.043], ["Mo", 3.254, 1.886, 5.198], ["Mo", 0.112, 1.879, 5.202], ["Mo", 6.406, 1.903, 5.214], ["Mo", 1.513, 15.381, 5.565], ["Mo", -1.675, 15.418, 5.774], ["Mo", 4.598, 15.381, 5.802], ["Mo", 2.959, 13.215, 6.044], ["Mo", 6.138, 13.33, 6.113], ["Mo", -0.197, 13.281, 6.121], ["Mo", 1.393, 11.025, 6.214], ["Mo", 4.558, 11.11, 6.229], ["Mo", -1.779, 11.098, 6.237], ["Mo", -0.108, 8.8, 6.348], ["Mo", 6.255, 8.766, 6.486], ["Mo", 3.172, 8.756, 6.668], ["Mo", 4.934, 6.579, 7.138], ["Mo", 8.099, 6.611, 7.207], ["Mo", 3.436, 4.317, 7.243], ["Mo", 8.139, 1.919, 7.251], ["Mo", 1.776, 6.425, 7.253], ["Mo", 0.254, 4.207, 7.281], ["Mo", 1.914, 1.981, 7.292], ["Mo", 6.601, 4.42, 7.305], ["Mo", 5.051, 2.253, 7.362], ["F", 4.775, 0.097, 7.677], ["Mo", 1.083, 8.846, 8.424], ["Mo", -1.616, 9.503, 8.463], ["Mo", 2.641, 11.088, 8.467], ["Mo", 5.212, 10.202, 8.49], ["Mo", 4.163, 13.279, 8.506], ["Mo", -0.053, 11.723, 8.531], ["Mo", 6.758, 12.436, 8.542], ["Mo", 1.441, 13.84, 8.649], ["Mo", -1.23, 14.704, 8.668], ["Mo", 5.63, 15.467, 8.783], ["Mo", 6.242, 0.43, 9.199], ["Mo", 3.343, 1.168, 9.342], ["Mo", 0.678, 1.979, 9.457], ["Mo", 7.554, 2.777, 9.504], ["Mo", 2.271, 4.178, 9.578], ["Mo", 4.916, 3.459, 9.603], ["Mo", -0.338, 4.975, 9.688], ["Mo", 3.907, 6.356, 9.72], ["Mo", 6.49, 5.674, 9.737], ["Mo", 1.362, 7.016, 10.145], ["Mo", -1.222, 7.771, 10.234], ["Mo", 5.609, 8.471, 10.275], ["Mo", 3.048, 9.265, 10.449], ["Mo", 0.416, 10.056, 10.624], ["Mo", 7.242, 10.765, 10.675], ["Mo", 4.617, 11.504, 10.715], ["Mo", 1.985, 12.263, 10.789], ["Mo", -0.672, 12.985, 10.852], ["Mo", 6.163, 13.716, 10.919], ["Mo", 3.535, 14.443, 11.033], ["Mo", 0.862, 15.146, 11.155], ["Mo", 1.353, 0.121, 11.297], ["Mo", 8.204, 0.87, 11.446], ["Mo", 5.556, 1.594, 11.521], ["Mo", 2.9, 2.337, 11.649], ["Mo", 0.27, 3.1, 11.764], ["Mo", 7.09, 3.835, 11.843], ["Mo", 4.462, 4.57, 11.913], ["Mo", 1.862, 5.284, 12.039], ["Mo", -0.771, 6.019, 12.168], ["Mo", 6.07, 6.746, 12.237], ["Mo", 3.478, 7.49, 12.363], ["Mo", 0.864, 8.229, 12.522], ["Mo", -1.761, 8.968, 12.611], ["Mo", 5.098, 9.703, 12.708], ["Mo", 2.497, 10.451, 12.821], ["Mo", -0.144, 11.201, 12.92], ["Mo", 6.675, 11.937, 13.003], ["Mo", 4.053, 12.661, 13.093], ["Mo", 1.418, 13.393, 13.186], ["Mo", -1.224, 14.131, 13.288], ["Mo", 5.589, 14.853, 13.398], ["Mo", 2.953, 15.584, 13.508], ["Mo", 3.47, 0.563, 13.614], ["Mo", 0.837, 1.297, 13.735], ["Mo", 7.645, 2.032, 13.837], ["Mo", 5.018, 2.771, 13.94], ["Mo", 2.398, 3.506, 14.046], ["Mo", -0.233, 4.242, 14.151], ["Mo", 6.589, 4.976, 14.253], ["Mo", 3.984, 5.718, 14.353], ["Mo", 1.369, 6.448, 14.472], ["Mo", -1.258, 7.182, 14.58], ["Mo", 5.581, 7.926, 14.684], ["Mo", 2.978, 8.666, 14.794], ["Mo", 0.354, 9.405, 14.905], ["Mo", 7.18, 10.142, 15.013], ["Mo", 4.564, 10.883, 15.113], ["Mo", 1.942, 11.615, 15.213], ["Mo", -0.687, 12.351, 15.314], ["Mo", 6.134, 13.082, 15.416], ["Mo", 3.502, 13.814, 15.519], ["Mo", 0.867, 14.546, 15.622], ["Mo", -1.769, 15.275, 15.73]], "upper_crystal": {"fills_the_heights_above_A": 15.783, "vectors_A": [[-9.4523, 0.0, 0.0], [3.1508, -15.7539, 0.0], [-2.6256, 0.7352, 0.105]], "atoms_A": [["Mo", 1.382, -0.479, 15.73]]}}, "run_times": ["relaxations of the guest in the boundary's holes, on the learned potential PET-MAD (296 atoms): 825 s on 32 vCPUs (Intel Xeon).", "r²SCAN relaxation of the boundary with its guest, in our DFT code (296 atoms): 451 s on 32 vCPUs (AMD EPYC).", "r²SCAN single points of the grains' perfect crystals, in our DFT code, 2 runs (1 atoms): 6 to 13 s each on one H200.", "r²SCAN relaxation of the clean boundary, in our DFT code (294 atoms): 18 s on one H200.", "relaxations of the guest in the perfect crystal's holes, on the learned potential PET-MAD (145 atoms): 76 s on 32 vCPUs (AMD EPYC).", "r²SCAN relaxation of the guest in the perfect crystal, in our DFT code, 3 runs (144 to 145 atoms): 24 to 29 s each on one H200.", "r²SCAN single point of the perfect supercell, in our DFT code, 2 runs (144 atoms): 13 to 64 s each on one H200.", "r²SCAN single point of the guest in the perfect crystal, in our DFT code (144 atoms): 110 s on one H200.", "PBEsol relaxation of the bulk, in our DFT code (1 atoms): 7 s on 16 vCPUs (AMD EPYC).", "PBEsol single point of the guest in the perfect crystal, in our DFT code (144 atoms): 56 s on one H200.", "PBEsol single point of the perfect supercell, in our DFT code (144 atoms): 38 s on one H200.", "RPBE relaxation of the bulk, in our DFT code (1 atoms): 9 s on 16 vCPUs (AMD EPYC).", "RPBE single point of the guest in the perfect crystal, in our DFT code (144 atoms): 60 s on one H200.", "RPBE single point of the perfect supercell, in our DFT code (144 atoms): 38 s on one H200.", "r²SCAN single point of the bicrystal with its guests, in our DFT code (296 atoms): 216 s on one H100.", "PBEsol single point of the bicrystal with its guests, in our DFT code (296 atoms): 97 s on one H100.", "PBEsol single points of the grains' perfect crystals, in our DFT code (1 atoms): 12 s on one H200.", "RPBE single point of the bicrystal with its guests, in our DFT code (296 atoms): 116 s on one H100.", "RPBE single points of the grains' perfect crystals, in our DFT code (1 atoms): 12 s on one H200.", "r²SCAN single point of the bicrystal, in our DFT code (294 atoms): 183 s on one H200.", "PBEsol single point of the bicrystal, in our DFT code (294 atoms): 83 s on one H200.", "RPBE single point of the bicrystal, in our DFT code (294 atoms): 97 s on one H100.", "r²SCAN transmission in our DFT code (437 atoms): 1,031 s on one H100.", "PBEsol transmission in our DFT code (437 atoms): 884 s on one H100.", "LAK transmission in our DFT code (437 atoms): 1,047 s on one H100.", "r²SCAN transmission in our DFT code (436 atoms): 541 s on one H200.", "PBEsol transmission in our DFT code (436 atoms): 451 s on one H200.", "LAK transmission in our DFT code (436 atoms): 591 s on one H200.", "r²SCAN relaxation of the boundary with its guests taken out again, in our DFT code (294 atoms): 2,276 s on 32 vCPUs (Intel Xeon)."]}